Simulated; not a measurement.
{"material": "Tl(0001) on Sr-ended SrVO₃(001) (cubic perovskite structure)", "family": "metal films on metallic oxides", "design": {"metal": "Tl(0001)", "substrate": "SrVO3(001):Sr"}, "interface": "Tl(0001) on Sr-ended SrVO₃(001) (cubic perovskite structure)", "metal_structure": "hcp", "model": "A clean film on a clean face, at 0 K. It is strained to a common cell with at least six of its atoms to a layer, and never to a smaller one or a multiple of that, even where the two lattices match, so it usually meets the face at many different sites. The work of adhesion is the work to part them, or twice the metal's surface energy if that is less. The contact angle follows from it by the Young–Dupré equation.", "method": "r²SCAN+rVV10 with PAW, in the DFT code. The learned potential PET-MAD searched for the face's reconstruction and the film's placing, and DFT relaxed the lowest that it found, with the ceramic's lower half held and the film's outer layers rigid. There is no dipole correction. Each material's crystal, the ceramic's surface energy and the metal's were calculated once beforehand, and aren't among this design's timed runs. The crystals are from the DFT code, and a surface energy whose method isn't given above is from the DFT code.", "check_against_measurements": {"summary": "No measurement of wetting was found for these crystals, so the values are unchecked. On insulating oxides and halides, the same method's changes were 0.73 J/m² off, against 0.84 for predicting none.", "properties": {}}, "known_limit": "The work to part is the strained film's, while the metal's surface energy is the unstrained one. The contact angle, the cap on the work of adhesion and any interface energy therefore mix the two, and may be biased where the strain changes the film's area by over 5%, as it does in this cell. The size of that bias wasn't calculated. There is no Hubbard U, and no spin unless the metal is a magnet, so the oxide's metal ions at the cut face may be poorly described.", "warnings": ["This face's ending names its highest atoms, or an ionic crystal's highest cation, which needn't make up its whole outer plane."], "work_of_adhesion_J_per_m2": 0.62, "work_to_part_J_per_m2": 0.62, "work_to_part_before_sides_relax_J_per_m2": 0.71, "work_to_part_by_PET_MAD_J_per_m2": 0.38, "given_back_as_sides_relax_J_per_m2": {"film": 0.01, "ceramic": 0.08}, "contact_angle_degrees": null, "metal_surface_energy_J_per_m2": 0.47, "ceramic_surface_energy_mean_of_both_faces_J_per_m2": 1.51, "first_layer_above_highest_ceramic_atom_angstrom": 3.2, "first_layer_to_nearest_ceramic_atom": {"Tl–Sr": {"least_angstrom": 3.57, "mean_angstrom": 3.66, "film_atoms": 15, "film_atoms_near_the_least": 15, "near_means_within_angstrom": 0.35}, "Tl–O": {"least_angstrom": 2.8, "mean_angstrom": 3.55, "film_atoms": 15, "film_atoms_near_the_least": 4, "near_means_within_angstrom": 0.35}, "Tl–V": {"least_angstrom": 4.68, "mean_angstrom": 5.28, "film_atoms": 15, "film_atoms_near_the_least": 4, "near_means_within_angstrom": 0.35}}, "in_the_top_angstrom_of_a_cell_of_the_bare_face": "1 O and 1 Sr", "area_angstrom2": 145.8, "film_principal_strains": [-0.0213, -0.0582], "angle_as_laid_between_film_shortest_in_plane_bond_and_face_shortest_repeat_degrees": 4.4, "k_mesh": [2, 2, 1], "crystals": ["SrVO₃ is indexed in Pm-3m, with a = 3.818 Å, as DFT relaxed it. It started from the Crystallography Open Database's entry 1512117, which PET-MAD relaxed first."], "structure_relaxed_by_PET_MAD": {"cell_angstrom": [[3.818, 11.453, 0.0], [-11.453, 3.818, 0.0], [0.0, 0.0, 32.523]], "elements": ["Sr", "Sr", "Sr", "Sr", "Sr", "Sr", "Sr", "Sr", "Sr", "Sr", "O", "O", "O", "O", "O", "O", "O", "O", "O", "O", "V", "V", "V", "V", "V", "V", "V", "V", "V", "V", "O", "O", "O", "O", "O", "O", "O", "O", "O", "O", "O", "O", "O", "O", "O", "O", "O", "O", "O", "O", "Sr", "Sr", "Sr", "Sr", "Sr", "Sr", "Sr", "Sr", "Sr", "Sr", "O", "O", "O", "O", "O", "O", "O", "O", "O", "O", "V", "V", "V", "V", "V", "V", "V", "V", "V", "V", "O", "O", "O", "O", "O", "O", "O", "O", "O", "O", "O", "O", "O", "O", "O", "O", "O", "O", "O", "O", "Sr", "Sr", "Sr", "Sr", "Sr", "Sr", "Sr", "Sr", "Sr", "Sr", "O", "O", "O", "O", "O", "O", "O", "O", "O", "O", "V", "V", "V", "V", "V", "V", "V", "V", "V", "V", "O", "O", "O", "O", "O", "O", "O", "O", "O", "O", "O", "O", "O", "O", "O", "O", "O", "O", "O", "O", "Tl", "Tl", "Tl", "Tl", "Tl", "Tl", "Tl", "Tl", "Tl", "Tl", "Tl", "Tl", "Tl", "Tl", "Tl", "Tl", "Tl", "Tl", "Tl", "Tl", "Tl", "Tl", "Tl", "Tl", "Tl", "Tl", "Tl", "Tl", "Tl", "Tl", "Tl", "Tl", "Tl", "Tl", "Tl", "Tl", "Tl", "Tl", "Tl", "Tl", "Tl", "Tl", "Tl", "Tl", "Tl", "Tl", "Tl", "Tl", "Tl", "Tl", "Tl", "Tl", "Tl", "Tl", "Tl", "Tl", "Tl", "Tl", "Tl", "Tl"], "positions_angstrom": [[-7.648, 3.817, 14.961], [-7.649, 7.632, 14.967], [-7.638, 11.458, 14.979], [-3.817, 3.814, 14.977], [-3.808, 7.64, 14.964], [-3.807, 11.454, 14.961], [-7.635, 15.281, 14.985], [-0.002, 3.824, 14.978], [-0.0, 7.632, 14.978], [-0.005, 11.445, 14.981], [-5.722, 1.908, 15.037], [-5.726, 5.729, 15.048], [-5.726, 9.547, 15.048], [-1.906, 1.91, 15.02], [-1.901, 5.727, 15.014], [-1.903, 9.542, 15.017], [-5.729, 13.365, 15.037], [-9.547, 5.728, 15.018], [-9.55, 9.543, 15.016], [1.908, 9.543, 15.021], [-5.726, 1.913, 13.172], [-5.728, 5.729, 13.169], [-5.729, 9.545, 13.169], [-1.91, 1.909, 13.178], [-1.908, 5.727, 13.173], [-1.907, 9.546, 13.172], [-5.73, 13.361, 13.173], [-9.55, 5.727, 13.172], [-9.548, 9.546, 13.174], [1.908, 9.546, 13.179], [-3.817, 13.363, 13.152], [-7.634, 5.728, 13.15], [-7.634, 9.545, 13.152], [-3.818, 1.91, 13.15], [-3.818, 5.727, 13.152], [-3.818, 9.544, 13.149], [-7.635, 13.362, 13.151], [0.0, 1.908, 13.145], [0.001, 5.727, 13.14], [0.002, 9.545, 13.144], [-5.726, 3.82, 13.154], [-5.727, 7.636, 13.155], [-5.728, 11.453, 13.154], [-1.909, 3.818, 13.145], [-1.907, 7.636, 13.141], [-1.906, 11.456, 13.147], [-9.548, 3.816, 13.147], [-9.547, 7.635, 13.142], [1.908, 7.636, 13.146], [1.909, 11.454, 13.149], [-7.638, 3.818, 11.198], [-7.64, 7.636, 11.198], [-7.639, 11.455, 11.2], [-3.816, 3.817, 11.199], [-3.816, 7.636, 11.198], [-3.818, 11.454, 11.198], [-0.003, 0.0, 11.2], [-0.002, 3.817, 11.199], [0.0, 7.636, 11.199], [0.001, 11.454, 11.2], [-5.727, 1.911, 11.239], [-5.726, 5.727, 11.241], [-5.727, 9.544, 11.241], [-1.91, 1.908, 11.236], [-1.912, 5.726, 11.235], [-1.91, 9.546, 11.235], [-5.726, 13.36, 11.239], [-9.543, 5.725, 11.236], [1.912, 5.728, 11.235], [1.911, 9.545, 11.236], [-5.727, 1.909, 9.314], [-5.727, 5.727, 9.314], [-5.727, 9.545, 9.314], [-1.909, 1.909, 9.314], [-1.909, 5.727, 9.314], [-1.909, 9.545, 9.314], [-5.727, 13.362, 9.314], [-9.545, 5.727, 9.314], [1.909, 5.727, 9.314], [1.909, 9.545, 9.314], [-3.818, 13.362, 9.314], [-7.636, 5.727, 9.314], [-7.636, 9.545, 9.314], [-3.818, 1.909, 9.314], [-3.818, 5.727, 9.314], [-3.818, 9.545, 9.314], [-7.636, 13.362, 9.314], [0.0, 1.909, 9.314], [0.0, 5.727, 9.314], [-0.0, 9.545, 9.314], [-5.727, 3.818, 9.314], [-5.727, 7.636, 9.314], [-5.727, 11.454, 9.314], [-1.909, 3.818, 9.314], [-1.909, 7.636, 9.314], [-1.909, 11.454, 9.314], [-9.545, 3.818, 9.314], [-9.545, 7.636, 9.314], [1.909, 7.636, 9.314], [1.909, 11.454, 9.314], [-7.633, 3.817, 7.322], [-7.633, 7.635, 7.322], [-7.633, 11.453, 7.322], [-3.815, 3.817, 7.322], [-3.815, 7.635, 7.322], [-3.815, 11.453, 7.322], [-11.451, 3.817, 7.322], [0.003, 3.817, 7.322], [0.003, 7.635, 7.322], [0.003, 11.453, 7.322], [-1.907, 13.36, 7.396], [-5.725, 5.724, 7.396], [-5.725, 9.542, 7.396], [-1.907, 1.906, 7.396], [-1.907, 5.724, 7.396], [-1.907, 9.542, 7.396], [-5.725, 13.36, 7.396], [-9.543, 5.724, 7.396], [-9.543, 9.542, 7.396], [1.91, 9.542, 7.396], [-5.725, 1.912, 5.61], [-5.725, 5.73, 5.61], [-5.725, 9.548, 5.61], [-1.907, 1.912, 5.61], [-1.907, 5.73, 5.61], [-1.907, 9.548, 5.61], [-5.725, 13.366, 5.61], [-9.542, 5.73, 5.61], [-9.542, 9.548, 5.61], [1.911, 9.548, 5.61], [-3.812, 13.365, 5.5], [-7.63, 5.73, 5.5], [-7.63, 9.548, 5.5], [-3.812, 1.912, 5.5], [-3.812, 5.73, 5.5], [-3.812, 9.548, 5.5], [-7.63, 13.365, 5.5], [0.006, 1.912, 5.5], [0.006, 5.73, 5.5], [0.006, 9.548, 5.5], [-5.715, 3.811, 5.5], [-5.715, 7.629, 5.5], [-5.715, 11.446, 5.5], [-1.897, 3.811, 5.5], [-1.897, 7.629, 5.5], [-1.897, 11.446, 5.5], [-9.533, 3.811, 5.5], [-9.533, 7.629, 5.5], [1.92, 7.629, 5.5], [1.92, 11.446, 5.5], [-2.812, 7.473, 18.553], [-2.99, 4.173, 18.557], [0.584, 12.349, 18.505], [0.264, 9.055, 18.471], [-5.604, 9.357, 17.912], [-5.789, 5.89, 17.914], [-6.029, 2.528, 18.083], [-2.555, 10.758, 18.459], [-8.359, 11.112, 18.592], [-8.54, 7.798, 18.592], [-8.825, 4.518, 18.456], [-5.368, 12.73, 18.081], [0.051, 5.734, 18.451], [-11.624, 6.239, 18.478], [-8.121, 14.403, 18.534], [-1.59, 8.942, 21.394], [-1.834, 5.633, 21.39], [-2.07, 2.31, 21.38], [1.486, 10.451, 21.382], [-4.409, 10.677, 21.252], [-4.694, 7.376, 21.279], [-4.92, 4.075, 21.284], [-1.318, 12.242, 21.354], [-7.12, 12.529, 21.362], [-7.406, 9.216, 21.374], [-7.664, 5.858, 21.339], [-4.093, 13.972, 21.215], [-10.237, 10.975, 21.391], [-10.479, 7.671, 21.392], [-10.701, 4.362, 21.385], [-2.78, 7.561, 24.265], [-3.035, 4.253, 24.265], [0.529, 12.397, 24.265], [0.274, 9.088, 24.265], [-5.58, 9.343, 24.265], [-5.834, 6.034, 24.265], [-6.089, 2.726, 24.265], [-2.526, 10.87, 24.265], [-8.38, 11.125, 24.265], [-8.634, 7.816, 24.265], [-8.889, 4.507, 24.265], [-5.325, 12.652, 24.265], [0.02, 5.78, 24.265], [-11.688, 6.289, 24.265], [-8.125, 14.434, 24.265], [-1.677, 9.173, 27.023], [-1.932, 5.865, 27.023], [-2.186, 2.556, 27.023], [1.377, 10.7, 27.023], [-4.477, 10.955, 27.023], [-4.732, 7.646, 27.023], [-4.986, 4.337, 27.023], [-1.423, 12.482, 27.023], [-7.277, 12.737, 27.023], [-7.531, 9.428, 27.023], [-7.786, 6.119, 27.023], [-4.222, 14.264, 27.023], [-10.331, 11.21, 27.023], [-10.586, 7.901, 27.023], [-10.84, 4.592, 27.023]]}, "structure_relaxed_by_DFT": {"cell_angstrom": [[3.818, 11.453, 0.0], [-11.453, 3.818, 0.0], [0.0, 0.0, 32.523]], "elements": ["Sr", "Sr", "Sr", "Sr", "Sr", "Sr", "Sr", "Sr", "Sr", "Sr", "O", "O", "O", "O", "O", "O", "O", "O", "O", "O", "V", "V", "V", "V", "V", "V", "V", "V", "V", "V", "O", "O", "O", "O", "O", "O", "O", "O", "O", "O", "O", "O", "O", "O", "O", "O", "O", "O", "O", "O", "Sr", "Sr", "Sr", "Sr", "Sr", "Sr", "Sr", "Sr", "Sr", "Sr", "O", "O", "O", "O", "O", "O", "O", "O", "O", "O", "V", "V", "V", "V", "V", "V", "V", "V", "V", "V", "O", "O", "O", "O", "O", "O", "O", "O", "O", "O", "O", "O", "O", "O", "O", "O", "O", "O", "O", "O", "Sr", "Sr", "Sr", "Sr", "Sr", "Sr", "Sr", "Sr", "Sr", "Sr", "O", "O", "O", "O", "O", "O", "O", "O", "O", "O", "V", "V", "V", "V", "V", "V", "V", "V", "V", "V", "O", "O", "O", "O", "O", "O", "O", "O", "O", "O", "O", "O", "O", "O", "O", "O", "O", "O", "O", "O", "Tl", "Tl", "Tl", "Tl", "Tl", "Tl", "Tl", "Tl", "Tl", "Tl", "Tl", "Tl", "Tl", "Tl", "Tl", "Tl", "Tl", "Tl", "Tl", "Tl", "Tl", "Tl", "Tl", "Tl", "Tl", "Tl", "Tl", "Tl", "Tl", "Tl", "Tl", "Tl", "Tl", "Tl", "Tl", "Tl", "Tl", "Tl", "Tl", "Tl", "Tl", "Tl", "Tl", "Tl", "Tl", "Tl", "Tl", "Tl", "Tl", "Tl", "Tl", "Tl", "Tl", "Tl", "Tl", "Tl", "Tl", "Tl", "Tl", "Tl"], "positions_angstrom": [[-7.64, 3.818, 14.935], [-7.641, 7.636, 14.941], [-7.633, 11.458, 14.951], [-3.821, 3.813, 14.946], [-3.813, 7.636, 14.93], [-3.811, 11.451, 14.928], [-7.629, 15.282, 14.955], [-0.001, 3.826, 14.948], [-0.006, 7.632, 14.949], [-0.009, 11.444, 14.951], [-5.724, 1.902, 15.006], [-5.728, 5.724, 15.024], [-5.73, 9.55, 15.025], [-1.907, 1.911, 14.998], [-1.904, 5.727, 14.993], [-1.904, 9.54, 14.994], [-5.729, 13.371, 15.01], [-9.546, 5.731, 14.998], [-9.547, 9.545, 14.998], [1.906, 9.545, 14.999], [-5.726, 1.912, 13.156], [-5.728, 5.728, 13.148], [-5.729, 9.544, 13.146], [-1.91, 1.907, 13.166], [-1.909, 5.725, 13.162], [-1.907, 9.545, 13.158], [-5.729, 13.361, 13.158], [-9.547, 5.727, 13.162], [-9.545, 9.547, 13.164], [1.91, 9.546, 13.167], [-3.818, 13.363, 13.131], [-7.634, 5.728, 13.132], [-7.634, 9.546, 13.134], [-3.819, 1.909, 13.131], [-3.821, 5.726, 13.133], [-3.82, 9.544, 13.131], [-7.635, 13.363, 13.134], [0.0, 1.91, 13.13], [0.0, 5.727, 13.126], [0.0, 9.544, 13.127], [-5.728, 3.818, 13.134], [-5.728, 7.636, 13.136], [-5.728, 11.454, 13.134], [-1.91, 3.818, 13.129], [-1.909, 7.635, 13.124], [-1.909, 11.453, 13.127], [-9.545, 3.819, 13.129], [-9.544, 7.637, 13.128], [1.91, 7.636, 13.131], [1.909, 11.454, 13.133], [-7.639, 3.817, 11.199], [-7.642, 7.636, 11.199], [-7.64, 11.456, 11.2], [-3.814, 3.816, 11.2], [-3.813, 7.635, 11.198], [-3.816, 11.455, 11.198], [-0.002, 0.001, 11.202], [-0.001, 3.818, 11.202], [0.001, 7.635, 11.202], [0.003, 11.453, 11.201], [-5.727, 1.91, 11.229], [-5.727, 5.727, 11.232], [-5.728, 9.545, 11.232], [-1.91, 1.908, 11.229], [-1.911, 5.726, 11.227], [-1.91, 9.544, 11.227], [-5.728, 13.362, 11.23], [-9.543, 5.728, 11.228], [1.912, 5.728, 11.228], [1.911, 9.545, 11.229], [-5.727, 1.909, 9.314], [-5.727, 5.727, 9.314], [-5.727, 9.545, 9.314], [-1.909, 1.909, 9.314], [-1.909, 5.727, 9.314], [-1.909, 9.545, 9.314], [-5.727, 13.362, 9.314], [-9.545, 5.727, 9.314], [1.909, 5.727, 9.314], [1.909, 9.545, 9.314], [-3.818, 13.362, 9.314], [-7.636, 5.727, 9.314], [-7.636, 9.545, 9.314], [-3.818, 1.909, 9.314], [-3.818, 5.727, 9.314], [-3.818, 9.545, 9.314], [-7.636, 13.362, 9.314], [0.0, 1.909, 9.314], [0.0, 5.727, 9.314], [0.0, 9.545, 9.314], [-5.727, 3.818, 9.314], [-5.727, 7.636, 9.314], [-5.727, 11.454, 9.314], [-1.909, 3.818, 9.314], [-1.909, 7.636, 9.314], [-1.909, 11.454, 9.314], [-9.545, 3.818, 9.314], [-9.545, 7.636, 9.314], [1.909, 7.636, 9.314], [1.909, 11.454, 9.314], [-7.633, 3.817, 7.322], [-7.633, 7.635, 7.322], [-7.633, 11.453, 7.322], [-3.815, 3.817, 7.322], [-3.815, 7.635, 7.322], [-3.815, 11.453, 7.322], [-11.451, 3.817, 7.322], [0.003, 3.817, 7.322], [0.003, 7.635, 7.322], [0.003, 11.453, 7.322], [-1.907, 13.36, 7.396], [-5.725, 5.724, 7.396], [-5.725, 9.542, 7.396], [-1.907, 1.906, 7.396], [-1.907, 5.724, 7.396], [-1.907, 9.542, 7.396], [-5.725, 13.36, 7.396], [-9.543, 5.724, 7.396], [-9.543, 9.542, 7.396], [1.91, 9.542, 7.396], [-5.725, 1.912, 5.61], [-5.725, 5.73, 5.61], [-5.725, 9.548, 5.61], [-1.907, 1.912, 5.61], [-1.907, 5.73, 5.61], [-1.907, 9.548, 5.61], [-5.725, 13.366, 5.61], [-9.542, 5.73, 5.61], [-9.542, 9.548, 5.61], [1.911, 9.548, 5.61], [-3.812, 13.365, 5.5], [-7.63, 5.73, 5.5], [-7.63, 9.548, 5.5], [-3.812, 1.912, 5.5], [-3.812, 5.73, 5.5], [-3.812, 9.548, 5.5], [-7.63, 13.365, 5.5], [0.006, 1.912, 5.5], [0.006, 5.73, 5.5], [0.006, 9.548, 5.5], [-5.715, 3.811, 5.5], [-5.715, 7.629, 5.5], [-5.715, 11.446, 5.5], [-1.897, 3.811, 5.5], [-1.897, 7.629, 5.5], [-1.897, 11.446, 5.5], [-9.533, 3.811, 5.5], [-9.533, 7.629, 5.5], [1.92, 7.629, 5.5], [1.92, 11.446, 5.5], [-2.687, 7.593, 18.351], [-2.894, 4.302, 18.364], [0.652, 12.467, 18.304], [0.351, 9.133, 18.256], [-5.556, 9.366, 17.817], [-5.739, 5.96, 17.839], [-5.986, 2.644, 18.048], [-2.462, 10.862, 18.275], [-8.325, 11.089, 18.454], [-8.518, 7.79, 18.461], [-8.806, 4.517, 18.312], [-5.329, 12.714, 17.996], [0.126, 5.76, 18.227], [-11.587, 6.228, 18.269], [-8.09, 14.387, 18.377], [-1.614, 8.954, 21.191], [-1.855, 5.644, 21.186], [-2.086, 2.308, 21.161], [1.467, 10.44, 21.16], [-4.417, 10.66, 20.983], [-4.694, 7.364, 20.986], [-4.912, 4.073, 21.057], [-1.334, 12.243, 21.143], [-7.125, 12.519, 21.177], [-7.397, 9.204, 21.207], [-7.657, 5.845, 21.168], [-4.103, 13.958, 21.036], [-10.262, 10.966, 21.156], [-10.506, 7.666, 21.16], [-10.715, 4.36, 21.176], [-2.806, 7.541, 23.987], [-3.06, 4.232, 23.987], [0.503, 12.377, 23.987], [0.249, 9.068, 23.987], [-5.605, 9.322, 23.987], [-5.86, 6.014, 23.987], [-6.114, 2.705, 23.987], [-2.551, 10.85, 23.987], [-8.405, 11.104, 23.987], [-8.66, 7.795, 23.987], [-8.914, 4.486, 23.987], [-5.351, 12.631, 23.987], [-0.006, 5.759, 23.987], [-11.714, 6.268, 23.987], [-8.15, 14.413, 23.987], [-1.702, 9.153, 26.746], [-1.957, 5.844, 26.746], [-2.212, 2.535, 26.746], [1.352, 10.68, 26.746], [-4.502, 10.934, 26.746], [-4.757, 7.626, 26.746], [-5.011, 4.317, 26.746], [-1.448, 12.461, 26.746], [-7.302, 12.716, 26.746], [-7.556, 9.407, 26.746], [-7.811, 6.098, 26.746], [-4.248, 14.243, 26.746], [-10.356, 11.189, 26.746], [-10.611, 7.88, 26.746], [-10.865, 4.571, 26.746]]}, "notes_on_the_results": {"why_null": "Values of contact_angle_degrees that aren't known to be sound are left out."}, "run_times": ["search of a film's placings with PET-MAD (210 atoms): 140 s on 16 vCPUs (AMD EPYC).", "r²SCAN+rVV10 relaxation of a slab, 5 runs (60 to 210 atoms): 65 to 817 s each on 16 vCPUs (AMD EPYC).", "r²SCAN+rVV10 relaxation of a joined cell (210 atoms): 331 s on 32 vCPUs (AMD EPYC).", "r²SCAN+rVV10 relaxation of a bare slab, 2 runs (150 atoms): 198 to 277 s each on 16 vCPUs (AMD EPYC).", "r²SCAN+rVV10 relaxation of a bare film in the DFT code, 2 runs (60 atoms): 89 to 103 s each on 16 vCPUs (AMD EPYC)."]}